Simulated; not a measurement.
{"formula": "SrPd(PO4)2", "space_group": "P-3", "property": "band gap under pressure", "method": {"name": "r²SCAN, from cells of slightly less and more volume with the shape and atoms relaxed, at 0 K", "program": "dft", "known_error": "In our tests of r²SCAN on nine mostly stiff crystals without moments, the gap's dE/d ln V was on average 1.0 eV from the measured one and its dE/dP 7 meV per GPa, though a soft crystal's error per GPa can be many times that."}, "notes": ["The remaining notes are on the crystal's structure and ground state.", "In our tests on compounds of Rh, Ir, Pd, Pt or Au with oxygen or a halogen, the gap in r²SCAN was typically 30 to 50% narrower than HSE06's, which may itself be too wide."], "caution": "Some of these results are doubtful; see the notes after them.", "structure": {"cell": {"a": 4.743, "c": 7.427}, "sites": [["Sr", "1a", 0, 0, 0], ["Pd", "1b", 0, 0, 0.5], ["P", "2d", "1/3", "2/3", 0.2698], ["O", "2d", "1/3", "2/3", 0.066], ["O", "6g", 0.037, 0.3401, 0.3311]], "relaxed_in": "r²SCAN", "starting_structure": "a calculated one from the Alexandria database"}, "values": {"gap_slope_with_pressure_meV_per_GPa": 12.9, "gap_slope_with_log_volume_eV": -0.86, "least_direct_gap_slope_with_log_volume_eV": -1.26, "hydrostatic_bulk_modulus_GPa": 66.6}, "ground_state": {"method": "r²SCAN", "program": "dft", "energy_above_hull_meV_per_atom": 20, "band_gap_eV": 2.13, "magnetic_order": "none"}, "notes_on_the_results": {"notes": ["With 2% less and more volume (steps of 0.02 in ln V), and the shape and atoms relaxed, the pressure changes by +1.40 and −1.26 GPa, which is a bulk modulus of 66.6 GPa. Each 1% of volume changes a by 0.27% and c by 0.47%.", "The r²SCAN gap changes by +17 meV when squeezed and by −17 meV when stretched, so dE/d ln V is −0.86 eV and dE/dP is 12.9 meV per GPa.", "The least direct gap changes by +25 meV when squeezed and by −25 meV when stretched, so its dE/d ln V is −1.26 eV and its dE/dP is 18.9 meV per GPa.", "A slope of under 1 eV in the volume is within the method's error, so even its sign is unsure.", "The remaining notes are on the crystal's structure and ground state.", "Another structure of this formula, one built by analogy with a form of SrSnP₂O₈, in space group C2/c, lies 16 meV per atom below the crystal."]}, "run_times": {"this_property": ["r²SCAN relaxation in a fixed cell, 5 runs (12 atoms, 288 k-points): from 6 s (2 steps) to 12 s (5 steps) on 16 vCPUs (AMD EPYC), summing to 42 s.", "r²SCAN single point with band energies, 3 runs (12 atoms, 75 k-points): from 6 s (bands at 32 k-points) to 8 s (bands at 50 k-points) on 4 vCPUs (AMD EPYC), summing to 21 s.", "Together these used 13 vCPU-minutes."]}}